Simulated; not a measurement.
{"formula": "GeNb2O6", "space_group": "C2/c", "property": "electronic permittivity and Born charges", "method": {"name": "HSE06 perturbation theory, with the ions held, on the structure from r²SCAN", "program": "dft", "known_error": "In our tests of HSE06 on 19 crystals without moments, the electronic permittivity was typically 2% from the measured one, and at worst 35% too low."}, "notes": ["Those differ slightly, which adds to the error of any difference between the runs, and can by itself fail a check.", "The indices and the reflectance, at normal incidence, hold well below the gap and above the vibrations, and the polarisability is by Clausius and Mossotti's relation. A single permittivity is a mean over directions, and the single index and the reflectance follow from the mean electronic permittivity. The principal indices are listed lowest first, and the birefringence is their spread.", "Tensors have x along a and y in the plane of a and b, and a Born tensor is that of the atom at its site's listed position, with a row for each direction of the field. An element's sites are numbered in the structure's order.", "The remaining notes are on the crystal's structure and ground state.", "The gap in r²SCAN is typically 20 to 30% too narrow, by our tests."], "caution": "Some of these results are doubtful; see the notes after them.", "values": {"electronic_permittivity": 5.5, "refractive_index": 2.35, "principal_refractive_indices": [2.245, 2.31, 2.477], "birefringence": 0.231, "reflectance_below_the_gap": 0.162, "electronic_polarisability_Å3_per_formula_unit": 16.3, "electronic_permittivity_tensor": [[5.72, 0, 0.53], [0, 5.34, 0], [0.53, 0, 5.45]], "born_charges_e": [{"site": "Ge", "mean": 3.19, "tensor": [[3.72, 0, 0.1], [0, 2.58, 0], [0.19, 0, 3.28]]}, {"site": "Nb", "mean": 7.34, "tensor": [[6.92, 0.23, 0.91], [-0.17, 7.75, 0.35], [0.88, -0.42, 7.35]]}, {"site": "O1", "mean": -2.95, "tensor": [[-4.29, -1.78, -0.71], [-1.71, -2.25, 0.06], [-0.81, 0.54, -2.31]]}, {"site": "O2", "mean": -2.89, "tensor": [[-1.28, 0.04, 0], [0.26, -3.41, -2.29], [0.24, -2.53, -3.99]]}, {"site": "O3", "mean": -3.09, "tensor": [[-3.21, -1.57, -0.26], [-1.15, -3.38, -1.49], [-0.4, -1.35, -2.69]]}]}, "structure": {"cell": {"a": 16.8, "b": 4.887, "c": 5.552, "beta": 90.51}, "sites": [["Ge", "4e", 0, 0.1832, 0.25], ["Nb", "8f", 0.1682, 0.2432, 0.6785], ["O", "8f", 0.0685, 0.0801, 0.6006], ["O", "8f", 0.142, 0.4567, 0.9356], ["O", "8f", 0.2183, 0.0633, 0.3496]], "relaxed_in": "r²SCAN", "starting_structure": "a calculated one from the Open Quantum Materials Database"}, "ground_state": {"method": "r²SCAN", "program": "dft", "energy_above_hull_meV_per_atom": 23, "magnetic_order": "none"}, "notes_on_the_results": {"notes": ["The field's k-mesh was a little too coarse. So HSE06's response is corrected by two thirds of the change that r²SCAN shows from that mesh to a converged one, since HSE06's electronic permittivity changed by about that share in our tests. Uncorrected, the mean electronic permittivity is 5.44.", "The structure's stability wasn't tested in HSE06. In r²SCAN a vibration at Γ is imaginary, at 116i cm⁻¹.", "The remaining notes are on the crystal's structure and ground state.", "Another structure of this formula, one built by analogy with a form of SnNb₂O₆, in space group Cc, lies 6 meV per atom below the crystal."]}, "run_times": {"this_property": ["HSE06 single point (18 atoms, 25 k-points): 22 s on 16 vCPUs (Intel Xeon).", "HSE06 DFPT permittivity and Born charges with their ground state (18 atoms, 25 k-points): 11 min on 16 vCPUs (AMD EPYC).", "r²SCAN DFPT permittivity and Born charges with their ground state (18 atoms, 25 k-points): 91 s on 16 vCPUs (Intel Xeon).", "r²SCAN DFPT permittivity and Born charges with their ground state (18 atoms, 72 k-points, further k-points of its own for the field's response): 15 s on 16 vCPUs (AMD EPYC).", "Together these used 3.4 vCPU-hours."]}}